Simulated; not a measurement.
{"formula": "GaRhO3", "space_group": "R-3", "property": "surface energy and band edges", "of": {"face": "(1 0 -1 4)", "termination": "O, with 2 O at 0.86 Å beneath it as cut"}, "method": {"name": "r²SCAN on a slab, with HSE06 for the band edges that are marked so", "program": "dft", "known_error": "In our tests on ten faces, ionisation energies were on average 0.4 eV off in HSE06 and 0.8 in r²SCAN, and up to 1.1 and 1.7 too low (MgO), and seven faces' affinities 0.3 and 0.4 eV off on average, and up to 0.9 and 1.2; the surface energy is untested."}, "notes": ["The band edges are the crystal's own, and leave out the face's states in the gap.", "The cut isn't flat, but goes round some atoms.", "The cut breaks 15.9 Ga–O (1.92 to 2.10 Å) and 5.3 Rh–O (2.04 Å) bonds per nm², for the two new faces together.", "The slab is bare and stoichiometric. A learned potential (PET-OMat) chose its cut and starting positions, from which r²SCAN relaxed it, with its middle held. A reconstruction may have been missed.", "The remaining notes are on the crystal's structure and ground state.", "In our tests on compounds of Rh, Ir, Pd, Pt or Au with oxygen or a halogen, the gap in r²SCAN was typically 30 to 50% narrower than HSE06's, which may itself be too wide."], "values": {"surface_energy_J_per_m2": 1.84, "ionisation_energy_eV": 6.43, "electron_affinity_eV": 4.66, "ionisation_energy_hse06_eV": 7.55, "electron_affinity_hse06_eV": 4.2, "gap_at_face_eV": 0.2, "filled_surface_states_above_valence_top_eV": 1.02, "empty_surface_states_below_conduction_bottom_eV": 0.56, "tensile_surface_stress_averaged_over_directions_N_per_m": 2.2, "outer_atoms_move_out_from_slab_middle_A": {"O": -0.1}}, "structure": {"cell": {"a": 5.081, "c": 13.67}, "sites": [["Ga", "6c", 0, 0, 0.1418], ["Rh", "6c", 0, 0, 0.345], ["O", "18f", 0.0027, 0.3031, 0.7531]], "relaxed_in": "r²SCAN", "starting_structure": "a calculated one from the Alexandria database", "slab": {"atoms": 60, "thickness_A": 16.2, "surface_cell": {"a": 5.08, "b": 7.43, "gamma": 90.0}}}, "ground_state": {"method": "r²SCAN", "program": "dft", "energy_above_hull_meV_per_atom": 70, "magnetic_order": "none"}, "notes_on_the_results": {"notes": ["The remaining notes are on the crystal's structure and ground state.", "The crystal lies 70 meV per atom above another structure of this formula, one from our own calculations in space group P6_3/mmc."]}, "run_times": {"this_property": ["The learned potential PET-OMat, first guess at the structure, which DFT may not use (10 atoms): 8 s on 4 vCPUs (Intel Xeon).", "The learned potential PET-OMat, screening and relaxations of candidate slabs, 3 runs (at most 128 atoms): from 45 s (1 face) to 5.5 min (14 faces) on 16 vCPUs, summing to 7.5 min.", "r²SCAN relaxation in a fixed cell, 6 runs (cell with vacuum): from 9 s (30 atoms, 16 k-points, 4 steps) to 26 s (40 atoms, 12 k-points, 8 steps) on 16 vCPUs (AMD EPYC), summing to 99 s.", "r²SCAN single point, 6 runs: from 7 s (10 atoms, 112 k-points) to 37 s (30 atoms, 16 k-points, cell with vacuum) on 4 vCPUs (Intel Xeon), summing to 93 s.", "r²SCAN single point, 6 runs (cell with vacuum): from 8 s (50 atoms, 16 k-points) to 26 s (40 atoms, 24 k-points) on 16 vCPUs, summing to 97 s.", "r²SCAN single point with band energies, 3 runs (cell with vacuum): from 16 s (50 atoms, 16 k-points, bands at 14 k-points) to 63 s (60 atoms, 24 k-points, bands at 29 k-points) on 16 vCPUs, summing to 2.0 min.", "r²SCAN single point with band energies, 2 runs (10 atoms, bands at 1 k-point): 5 s (98 k-points) and 5 s (4×4×4 k-mesh) on 4 vCPUs (Intel Xeon).", "HSE06 single point with band energies (10 atoms, 98 k-points, bands at 4 k-points): 10 s on 16 vCPUs (AMD EPYC).", "HSE06 single point, 3 runs (cell with vacuum): from 23 s (30 atoms, 9 k-points) to 1.7 min (40 atoms, 12 k-points) on 16 vCPUs, summing to 2.5 min.", "Together these used 4.2 vCPU-hours.", "These runs were for 3 cuts of its faces together."]}}